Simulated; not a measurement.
{"formula": "C14H9IN2", "space_group": "P-1", "property": "electric field gradients and quadrupole couplings", "method": {"name": "r²SCAN+rVV10", "program": "dft", "known_error": "In our tests on 74 crystals, 83 quadrupole couplings of various elements lay typically 10% from the measured ones, and within 25% four times in five, though small ones can be far off."}, "notes": ["The gradients are for atoms at rest. Vzz is the tensor's principal value of largest size. A coupling is the size of eQVzz/h, for the isotope's tabulated quadrupole moment Q (Stone, IAEA, INDC(NDS)-0833, 2021). A site's number counts its element's sites in the structure's order.", "Spin–orbit coupling is left out, which can move the gradients at and beside I. In our tests it moved some heavy elements' by next to nothing, and Bi's in Bi₂Se₃ by over half.", "Our tests had no ²H, and no ¹⁴N in a molecule. Where water or a CH₃, NH₃ or NH₄ group turns, a measured coupling is an average, and can be far smaller.", "The remaining notes are on the crystal's structure and ground state.", "In a crystal of molecules, the gap in r²SCAN+rVV10 was typically 35 to 45% narrower than by G₀W₀ in our tests."], "structure": {"cell": {"a": 4.047, "b": 11.338, "c": 13.416, "alpha": 71.2, "beta": 90.4, "gamma": 83.82}, "sites": [["C", "2i", 0.0055, 0.3408, 0.377], ["C", "2i", 0.0196, 0.1676, 0.5789], ["C", "2i", 0.1333, 0.7098, 0.4401], ["C", "2i", 0.134, 0.6231, 0.5417], ["C", "2i", 0.1548, 0.2187, 0.3971], ["C", "2i", 0.1638, 0.1321, 0.498], ["C", "2i", 0.198, 0.2435, 0.9726], ["C", "2i", 0.2237, 0.3639, 0.9739], ["C", "2i", 0.2781, 0.0865, 0.8845], ["C", "2i", 0.3154, 0.2088, 0.887], ["C", "2i", 0.3625, 0.4498, 0.8902], ["C", "2i", 0.4057, 0.7443, 0.2841], ["C", "2i", 0.4629, 0.294, 0.8029], ["C", "2i", 0.4818, 0.415, 0.8061], ["H", "2i", 0.0028, 0.5921, 0.7016], ["H", "2i", 0.0337, 0.0996, 0.6577], ["H", "2i", 0.0858, 0.1765, 0.0361], ["H", "2i", 0.1341, 0.3902, 0.0405], ["H", "2i", 0.2505, 0.528, 0.5565], ["H", "2i", 0.2795, 0.0369, 0.5147], ["H", "2i", 0.3785, 0.5446, 0.8905], ["H", "2i", 0.4086, 0.5196, 0.2592], ["H", "2i", 0.4263, 0.8414, 0.2802], ["N", "2i", 0.243, 0.9879, 0.8808], ["N", "2i", 0.274, 0.6677, 0.3613], ["I", "2i", 0.3727, 0.1648, 0.2746]], "relaxed_in": "r²SCAN+rVV10", "starting_structure": "a measured one from the Crystallography Open Database"}, "values": {"sites": {"C1": {"Vzz_1e21_V_per_m2": 2.6, "asymmetry": 0.2}, "C2": {"Vzz_1e21_V_per_m2": 2.65, "asymmetry": 0.08}, "C3": {"Vzz_1e21_V_per_m2": -2.48, "asymmetry": 0.68}, "C4": {"Vzz_1e21_V_per_m2": 2.99, "asymmetry": 0.07}, "C5": {"Vzz_1e21_V_per_m2": -3.07, "asymmetry": 0.39}, "C6": {"Vzz_1e21_V_per_m2": 2.67, "asymmetry": 0.17}, "C7": {"Vzz_1e21_V_per_m2": 3.4, "asymmetry": 0.32}, "C8": {"Vzz_1e21_V_per_m2": 3.13, "asymmetry": 0.08}, "C9": {"Vzz_1e21_V_per_m2": -3.69, "asymmetry": 0.06}, "C10": {"Vzz_1e21_V_per_m2": -2.08, "asymmetry": 0.18}, "C11": {"Vzz_1e21_V_per_m2": 3.32, "asymmetry": 0.1}, "C12": {"Vzz_1e21_V_per_m2": 3.2, "asymmetry": 0.08}, "C13": {"Vzz_1e21_V_per_m2": 2.74, "asymmetry": 0.26}, "C14": {"Vzz_1e21_V_per_m2": 3.23, "asymmetry": 0.14}, "H1": {"Vzz_1e21_V_per_m2": 2.9, "asymmetry": 0.06, "isotope": "2H", "quadrupole_coupling_size_MHz": 0.201, "highest_NQR_line_MHz": 0.154}, "H2": {"Vzz_1e21_V_per_m2": 2.82, "asymmetry": 0.07, "isotope": "2H", "quadrupole_coupling_size_MHz": 0.195, "highest_NQR_line_MHz": 0.15}, "H3": {"Vzz_1e21_V_per_m2": 2.73, "asymmetry": 0.07, "isotope": "2H", "quadrupole_coupling_size_MHz": 0.189, "highest_NQR_line_MHz": 0.145}, "H4": {"Vzz_1e21_V_per_m2": 2.88, "asymmetry": 0.05, "isotope": "2H", "quadrupole_coupling_size_MHz": 0.199, "highest_NQR_line_MHz": 0.152}, "H5": {"Vzz_1e21_V_per_m2": 2.82, "asymmetry": 0.06, "isotope": "2H", "quadrupole_coupling_size_MHz": 0.195, "highest_NQR_line_MHz": 0.149}, "H6": {"Vzz_1e21_V_per_m2": 2.9, "asymmetry": 0.06, "isotope": "2H", "quadrupole_coupling_size_MHz": 0.201, "highest_NQR_line_MHz": 0.154}, "H7": {"Vzz_1e21_V_per_m2": 2.83, "asymmetry": 0.05, "isotope": "2H", "quadrupole_coupling_size_MHz": 0.195, "highest_NQR_line_MHz": 0.149}, "H8": {"Vzz_1e21_V_per_m2": 2.84, "asymmetry": 0.03, "isotope": "2H", "quadrupole_coupling_size_MHz": 0.196, "highest_NQR_line_MHz": 0.149}, "H9": {"Vzz_1e21_V_per_m2": 2.57, "asymmetry": 0.08, "isotope": "2H", "quadrupole_coupling_size_MHz": 0.178, "highest_NQR_line_MHz": 0.137}, "N1": {"Vzz_1e21_V_per_m2": -8.03, "asymmetry": 0.09, "isotope": "14N", "quadrupole_coupling_size_MHz": 3.97, "highest_NQR_line_MHz": 3.07}, "N2": {"Vzz_1e21_V_per_m2": -9.62, "asymmetry": 0.3, "isotope": "14N", "quadrupole_coupling_size_MHz": 4.76, "highest_NQR_line_MHz": 3.93}, "I": {"Vzz_1e21_V_per_m2": 107, "asymmetry": 0.03, "Vzz_axis": "towards a neighbouring C", "isotope": "127I", "quadrupole_coupling_size_MHz": 1784, "highest_NQR_line_MHz": 535}}}, "ground_state": {"method": "r²SCAN+rVV10", "program": "dft", "energy_above_hull_meV_per_atom": 298, "magnetic_order": "none"}, "notes_on_the_results": {"notes": ["By Löwdin's projections, I's p orbital along the axis of Vzz holds 1.10 electrons, and the two across it 1.94 each on average. These counts move charge from anions to cations, so they compare only between sites with like neighbours, and to about 0.03 electron. In our tests such counts followed large changes of a gradient, but not always those of about 10%."]}, "run_times": {"this_property": ["r²SCAN+rVV10 single point with electric field gradients (52 atoms, 72 k-points): 27 s on 16 vCPUs (AMD EPYC).", "r²SCAN+rVV10 single point (52 atoms, 72 k-points): 36 s on 16 vCPUs (AMD EPYC).", "Together these used 17 vCPU-minutes."]}}